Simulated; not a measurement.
{"formula": "Y7Ga3N2", "space_group": "Cmmm", "property": "optical response and colour of a metal", "method": {"name": "r²SCAN", "program": "dft", "known_error": "In our tests on 21 metals, its reflectance near 633 nm missed the measured one by 4 percentage points in the median, but by 19 to 28 in copper, TiN and AuAl₂, and in an earlier test by 38 in VN."}, "notes": ["The spectrum is that of independent particles, without local fields or spin–orbit coupling. The free electrons' damping isn't calculated, but taken as 0.1 eV. The transitions between bands are smeared by 0.1 eV, and their lifetimes, which would smooth peaks and dips, are left out.", "A reflectance is a flat surface's at normal incidence, and the colour is that of its mirror reflection in daylight. They and ε are means over polarisations. The film is free-standing and has that mean ε, and the sunlight is AM1.5G. The sphere is far smaller than the wavelength, and a value for a range is a mean over photon energy.", "The lowest plasmon is taken as the first energy at which ε₁ rises through zero with an ε₂ under 2, or under 5 if that zero is sharp. The strongest peak of energy loss can lie far higher. Over 8 eV ε₁ often grazes zero, so the plasmon can be many eV wide, and another zero could have counted. Its energy hasn't been tested against measurement."], "values": {"unscreened_plasma_energy_of_free_electrons_eV": 2.02, "least_unscreened_plasma_energy_over_polarisations_eV": 1.85, "polarisation_of_plasmon_and_onset": "along c", "lowest_plasmon_eV": 8.72, "interband_onset_eV": null, "reflectance_percent": {"450 nm": 52, "550 nm": 51, "633 nm": 53, "650 nm": 53}, "permittivity_at_633_nm": {"ε1": 3.8, "ε2": 22}, "interband_ε2": {"0.5 eV": 26, "0.75 eV": 17, "1 eV": 15, "1.25 eV": 22, "1.5 eV": 24, "2 eV": 21, "3 eV": 11, "5 eV": 7.5}, "colour_CIELAB": {"L*": 77, "a*": 0, "b*": 0, "C*": 0}, "sunlight_absorbed_by_an_opaque_piece_percent": 50, "daylight_through_a_10_nm_film_percent": 23, "width_of_hyperbolic_range_eV": 0.0, "absorption_of_a_small_sphere_in_water_um2_per_um3": {"400 to 700 nm": 16, "700 to 1350 nm": 4.0}, "mean_interband_ε2_from_800_to_2500_nm": 20}, "structure": {"cell": {"a": 4.761, "b": 23.852, "c": 4.621}, "sites": [["Y", "2a", 0, 0, 0], ["Y", "4i", 0, 0.2017, 0], ["Y", "4i", 0, 0.3962, 0], ["Y", "4j", 0, 0.0973, 0.5], ["Ga", "2c", 0.5, 0, 0.5], ["Ga", "4j", 0, 0.3104, 0.5], ["N", "4i", 0, 0.1, 0]], "relaxed_in": "r²SCAN", "starting_structure": "a guess, made by putting other elements into a known structure and scaling its cell"}, "ground_state": {"method": "r²SCAN", "program": "dft", "energy_above_hull_meV_per_atom": 77, "magnetic_order": "none"}, "notes_on_the_results": {"notes": ["The free electrons' plasma energy is 2.02 eV (1.8 along a, 1.9 along b and 2.3 along c). The plasmon is given for light polarised along c, where the crystal conducts best. That polarisation's ε₁ first rises through zero at 0.42 eV, but with an ε₂ of 22 that is too damped to count as a plasmon. The lowest zero that is sharp, or has little loss, is the plasmon at 8.72 eV.", "Up to 8 eV, the mean ε₂ of the transitions between bands has a local peak of 24 at 1.5 eV. For light polarised along c, the ε₂ of the transitions between bands is already over 1 at 0.3 eV, the lowest energy that is looked at, so no onset is given. A clear window, in which it stays under 1 just above the plasmon, is looked for only where the plasmon lies under 5 eV.", "The absorption of a small sphere of it in water has no strong, clear peak between 0.5 and 5 eV, but rises to 66 μm² per μm³ by 5 eV. The sphere's plasmon needs ε₁ near −3.5 and a small ε₂.", "From 0.3 eV, the lowest energy that is looked at, to 0.66 eV, ε₁ is negative for one polarisation and positive for another, and that is the widest of several such stretches. But to count as hyperbolic it has to be larger in size than ε₂ in both, and no such range is 0.05 eV wide. Within that stretch it comes nearest at 0.35 eV, where ε is 13 + 35i along a, −2.0 + 60i along b and −13 + 33i along c."]}, "run_times": {"this_property": ["r²SCAN single point with independent-particle optics (12 atoms, 270 k-points, 110 empty bands): 43 min on 4 vCPUs (AMD EPYC)."]}}